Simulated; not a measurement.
{"formula": "SrNi2P4", "space_group": "Fddd", "property": "surface energy and work function", "of": {"face": "(1 1 1)", "termination": "Sr, with 2 P at 0.25 Å beneath it as cut"}, "method": {"name": "r²SCAN on a slab", "program": "dft", "known_error": "In our r²SCAN tests, work functions were 0.2 eV too low on average and up to 0.7 (37 faces of 16 crystals), and five elements' mean surface energies within 21% of measurement; compounds' are untested."}, "notes": ["The slab has no spin, so any moment that Ni would take up at the face is left out.", "The surface stress is rough: in our test on one face of a metal, it went from 0.8 to 1.9 N/m with the mesh and the thickness.", "The slab is bare and stoichiometric. A learned potential (PET-OMat) chose its cut and starting positions, from which r²SCAN relaxed it. A reconstruction may have been missed, and no other thickness was tried."], "values": {"surface_energy_J_per_m2": 0.88, "work_function_eV": 3.28, "tensile_surface_stress_averaged_over_directions_N_per_m": 0.4, "outer_atoms_move_out_from_slab_middle_A": {"Sr": -0.19}}, "structure": {"origin_choice": 2, "cell": {"a": 5.188, "b": 9.526, "c": 18.895}, "sites": [["Sr", "8a", 0.125, 0.125, 0.125], ["Ni", "16g", 0.125, 0.125, 0.505], ["P", "32h", 0.0646, 0.3176, 0.5681]], "relaxed_in": "r²SCAN", "starting_structure": "a calculated one from the Materials Project", "slab": {"atoms": 42, "thickness_A": 13.3, "surface_cell": {"a": 5.42, "b": 9.8, "gamma": 82.7}}}, "ground_state": {"method": "r²SCAN", "program": "dft", "energy_above_hull_meV_per_atom": 0, "magnetic_order": "none"}, "notes_on_the_results": {"notes": ["The cut breaks 15.2 Sr–P (3.12 to 3.14 Å), 3.8 Ni–P (2.19 Å), 3.8 P–P (2.25 Å) and 1.9 Ni–Ni (2.72 Å) bonds per nm², besides 11.4 Sr–P (3.60 to 3.82 Å) contacts, for the two new faces together."]}, "run_times": {"this_property": ["The learned potential PET-OMat, first guess at the structure, which DFT may not use (14 atoms): 9 s on 4 vCPUs (Intel Xeon).", "The learned potential PET-OMat, screening and relaxations of candidate slabs, 4 runs (at most 112 atoms): from 76 s (1 face) to 6.2 min (13 faces) on 16 vCPUs, summing to 11 min.", "r²SCAN relaxation in a fixed cell, 2 runs (28 k-points, cell with vacuum, 5 steps): 4 s (42 atoms) and 5 s (56 atoms) on one H100 GPU.", "r²SCAN relaxation in a fixed cell, 2 runs (cell with vacuum, 5 steps): 34 s (28 atoms, 49 k-points) and 55 s (42 atoms, 28 k-points) on 16 vCPUs (AMD EPYC).", "r²SCAN single point, 2 runs: 4 s (42 atoms, 60 k-points, cell with vacuum) and 5 s (28 atoms, 462 k-points) on one H100 GPU.", "r²SCAN single point, 6 runs: from 35 s (14 atoms, 900 k-points) to 1.9 min (42 atoms, 66 k-points, cell with vacuum) on 16 vCPUs (AMD EPYC), summing to 5.9 min.", "Together these used 4.9 vCPU-hours and 19 s of an H100.", "These runs were for 4 cuts of its faces together."]}}